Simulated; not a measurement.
{"formula": "Mg2WCo5B2", "space_group": "P4/mbm", "property": "relaxed structure and formation energy", "method": {"name": "r²SCAN", "program": "dft", "known_error": "On magnetic metals in our tests, it missed measured formation enthalpies by 0.08 eV per atom and volumes by 2% on average. Its competing phases and elements may have used any of our builds. Put on one zero, their energies agreed within 0.13 meV per atom in nine of ten, but about one magnetic run in fifty ended in another state."}, "notes": ["A learned potential took the relaxation's first steps, and DFT finished it. No distortion of lower symmetry was looked for, except any that an order of spins or orbitals brings, so the crystal may be unstable against one.", "The values with spin–orbit coupling rest on a further run, with no atom moved and the spins started along c. All the others leave it out.", "The hull is built from a list of measured and predicted phases of these elements, in the same method. Most of those were relaxed by a learned potential and then loosely by DFT, which in a few left the potential's cell as it was.", "In our tests the cohesive energies of 22 transition metals missed by 0.4 eV per atom on average, and a compound carries its elements' errors in proportion.", "The states at the Fermi level are averaged over about 0.1 eV.", "A label such as Co1 counts that element's sites, in the structure's order.", "Our list of phases has no other structure of this formula, so none was compared.", "r²SCAN puts the magnetic metals Cr, Fe and Co too low in energy beside many of their compounds, so one that has been made can seem unstable, most of all where that element is among its competing phases. In our tests, the formation energies of CoSb, Co₂P, Zr₂Co, HfCo₂, FeGe, FeSi and Cr₃Si lay about 0.1 to 0.2 eV per atom above measured ones, but those of Pt's alloys with Cr or Fe (CrPt₃, FePt, FePt₃ and Fe₃Pt) lay about as far below.", "r²SCAN can give a metal moments that are too large, or that the real one lacks, and can choose the wrong order."], "caution": "Some of these results are doubtful; see the notes after them.", "values": {"formation_energy_eV_per_atom": -0.065, "energy_above_hull_meV_per_atom": 110, "cohesive_energy_eV_per_atom": 4.81, "band_gap_eV": 0.0, "states_at_fermi_level_per_eV_per_atom": 0.45, "unenhanced_sommerfeld_coefficient_mJ_per_K2_per_mol_of_atoms": 1.07, "density_g_per_cm3": 8.25, "volume_Å3_per_atom": 11.04, "magnetic_order": "antiferromagnetic", "kind_of_order_is_decided_in_this_method": true, "net_moment_μB_per_formula_unit": 0.0, "formation_energy_with_spin_orbit_eV_per_atom": -0.064, "band_gap_with_spin_orbit_eV": 0.0, "states_at_fermi_level_with_spin_orbit_per_eV_per_atom": 0.46, "dimensions_of_bonding": 3, "is_polar": false, "nearest_neighbours_Å": {"Co–B": 2.02, "W–Co": 2.51, "Mg–B": 2.59}, "neighbours": {"Mg": "3 B (1 at 2.59 and 2 at 2.71 Å), 10 Co (2 at 2.65, 4 at 2.69 and 4 at 2.74 Å) and 2 Mg at 2.75 Å", "W": "8 Co at 2.51 Å and 2 W at 2.75 Å", "Co1": "4 B at 2.03 Å, 6 Co (4 at 2.54 and 2 at 2.75 Å) and 4 Mg at 2.65 Å", "Co2": "2 B at 2.02 Å (86° apart), 2 W at 2.51 Å, 4 Co (1 at 2.54, 1 at 2.64 and 2 at 2.75 Å) and 4 Mg (2 at 2.69 and 2 at 2.74 Å)", "B": "6 Co (4 at 2.02 and 2 at 2.03 Å) and 3 Mg (1 at 2.59 and 2 at 2.71 Å)"}, "shortest_distances_of_other_pairs_Å": {"Mg–W": 3.3}, "lowest_mixture_of_other_formulas": [{"formula": "MgCoB", "space_group": "P2_1/c", "share_of_atoms": 0.3, "formation_energy_eV_per_atom": -0.212, "structure_is_from": "our own calculations"}, {"formula": "WCoB", "space_group": "Pnma", "share_of_atoms": 0.3, "formation_energy_eV_per_atom": -0.37, "structure_is_from": "the Materials Project"}, {"formula": "Co", "share_of_atoms": 0.3}, {"formula": "Mg", "share_of_atoms": 0.1}], "energy_above_that_mixture_meV_per_atom": 110}, "structure": {"cell": {"a": 8.967, "c": 2.747}, "sites": [["Mg", "4g", 0.1786, 0.6786, 0], ["W", "2a", 0, 0, 0], ["Co", "2c", 0, 0.5, 0.5], ["Co", "8j", 0.0673, 0.2248, 0.5], ["B", "4g", 0.3824, 0.8824, 0]], "relaxed_in": "r²SCAN", "before_relaxation": {"source": "a calculated one from the Alexandria database", "space_group": "P4/mbm", "cell": {"a": 8.806, "c": 2.879}, "sites": [["Mg", "4g", 0.1769, 0.6769, 0], ["W", "2a", 0, 0, 0], ["Co", "2c", 0, 0.5, 0.5], ["Co", "8j", 0.0693, 0.2222, 0.5], ["B", "4g", 0.3828, 0.8828, 0]]}}, "notes_on_the_results": {"notes": ["The formation energy is relative to hcp Mg, bcc W, ferromagnetic fcc Co (lower in r²SCAN than its usual form) and α-rhombohedral B.", "Against the structure on which the magnetic orders were first compared, the lowest one's relaxation strains the crystal by up to 2.5%."]}, "run_times": {"relaxation_and_ground_state": ["The learned potential PET-OMat, first guess at the structure, which DFT may not use (20 atoms): 9 s on 4 vCPUs (AMD EPYC).", "r²SCAN single point (20 atoms, 40 k-points, spin-polarised): 2.1 min on 4 vCPUs (Intel Xeon).", "r²SCAN single point, 11 runs (spin-polarised, light settings): from 34 s (40 atoms, 72 k-points) to 12 min (20 atoms, 144 k-points) on 16 vCPUs (Intel Xeon), summing to 53 min.", "r²SCAN relaxation, 4 runs (20 atoms, spin-polarised): from 60 s (162 k-points, 6 steps) to 2.3 min (384 k-points, 5 steps) on 16 vCPUs (Intel Xeon), summing to 6.4 min.", "r²SCAN single point, 3 runs (20 atoms, 144 k-points, light settings): from 16 s to 36 s (spin-polarised) on 4 vCPUs (Intel Xeon), summing to 86 s.", "r²SCAN single point, 69 runs (spin-polarised): from 14 s to 3.7 min (both of those: 20 atoms, 144 k-points, light settings) on 16 vCPUs, summing to 76 min.", "r²SCAN relaxation, 2 runs (40 atoms, 90 k-points, spin-polarised, 6 steps): 9.7 to 12 min each on 16 vCPUs (Intel Xeon).", "r²SCAN single point with band energies (40 atoms, 192 k-points, bands at 77 k-points, spin-polarised): 3.0 min on 16 vCPUs (Intel Xeon).", "r²SCAN single point with density of states (40 atoms, 54 k-points, 432-point k-mesh for the density of states, spin-polarised): 76 s on 16 vCPUs (Intel Xeon).", "r²SCAN+SOC single point with density of states (40 atoms, 54 k-points, 432-point k-mesh for the density of states): 4.8 min on 16 vCPUs (Intel Xeon).", "Together these used 45 vCPU-hours."]}}